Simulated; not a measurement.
{"formula": "CaZn(AsO4)(OH)", "space_group": "P2_12_12_1", "property": "relaxed structure and formation energy", "method": {"name": "r²SCAN", "program": "dft", "known_error": "On oxides and halides in our tests, it missed measured formation enthalpies by 0.07 eV per atom and volumes by 1% on average. Its competing phases and elements may have used one too. Put on one zero, their energies agreed within 0.13 meV per atom in nine of ten, but about one magnetic run in fifty ended in another state."}, "notes": ["The hull is built from a list of measured and predicted phases of these elements, in the same method. Most of those were relaxed by a learned potential and then loosely by DFT, which in a few left the potential's cell as it was.", "A label such as O1 counts that element's sites, in the structure's order.", "Our list of phases has no other structure of this formula, so none was compared.", "The gap in r²SCAN is typically 20 to 30% too narrow, by our tests."], "values": {"formation_energy_eV_per_atom": -1.969, "energy_above_hull_meV_per_atom": 0, "cohesive_energy_eV_per_atom": 4.52, "band_gap_eV": 3.5, "gap_is_direct": true, "least_direct_gap_eV": 3.5, "density_g_per_cm3": 4.33, "volume_Å3_per_atom": 11.13, "magnetic_order": "none", "dimensions_of_bonding": 3, "is_polar": false, "nearest_neighbours_Å": {"H–O": 0.98, "As–O": 1.69, "Zn–O": 1.94, "Ca–O": 2.31}, "neighbours": {"Ca": "8 O at 2.31 to 2.65 Å", "Zn": "6 O at 1.94 to 2.24 Å [ZnO₆ octahedron, uneven bonds, angles 84 to 101°]", "H": "1 O at 0.98 Å, facing 1 O at 1.73 Å (O–H···O 170°)", "As": "4 O (1 at 1.69, 2 at 1.70 and 1 at 1.71 Å) [AsO₄ tetrahedron, angles 103 to 115°]", "O1": "1 H at 0.98 Å, 2 Zn at 1.94 and 1.95 Å (Zn–O–Zn 100°) and 1 Ca at 2.31 Å", "O2": "1 As at 1.71 Å, 2 Zn at 2.09 and 2.24 Å and 1 Ca at 2.48 Å", "O3": "1 As at 1.69 Å and 2 Ca at 2.53 and 2.55 Å", "O4 and O5": "1 As at 1.70 Å, 1 Zn at 2.18 to 2.21 Å and 2 Ca at 2.44 to 2.65 Å"}, "shortest_distances_of_other_pairs_Å": {"Zn–Zn": 2.97, "Ca–Zn": 3.43}, "lowest_mixture_of_other_formulas": [{"formula": "Ca5(AsO4)3(OH)", "space_group": "P6_3", "share_of_atoms": 0.349, "formation_energy_eV_per_atom": -2.474, "structure_is_from": "the Materials Project"}, {"formula": "Ca2Zn(AsO4)2·2H2O", "space_group": "P-1", "share_of_atoms": 0.302, "formation_energy_eV_per_atom": -1.848, "structure_is_from": "the Materials Project"}, {"formula": "Zn2(AsO4)(OH)", "space_group": "Pnnm", "share_of_atoms": 0.286, "formation_energy_eV_per_atom": -1.489, "structure_is_from": "the Materials Project"}, {"formula": "ZnO", "space_group": "P6_3mc", "share_of_atoms": 0.064, "formation_energy_eV_per_atom": -1.636, "structure_is_from": "the Materials Project"}], "energy_above_that_mixture_meV_per_atom": -19}, "measured": ["Measured at an unlisted temperature: a = 5.934 Å, b = 7.509 Å and c = 9.044 Å (Clark et al., Mineralogical Magazine, 1997; COD 9009509). The relaxed volume is 0.6% smaller. In the measured cell, the relaxed fractional coordinates put every atom but H within 0.03 Å of its measured place, and every H within 0.17 Å. A measured place of H is often rough, above all where it was found with X-rays, which hardly see H and put it too near the atom that it is bonded to.", "Measured: density 4.323 g/cm³ (austinite, calculated from X-ray cell).", "Measured: density 4.12 g/cm³ (austinite).", "Measured: volume 11.19 Å³/atom (diffraction)."], "structure": {"cell": {"a": 5.921, "b": 7.495, "c": 9.03}, "sites": [["Ca", "4a", 0.0239, 0.1308, 0.1718], ["Zn", "4a", 0.2423, 0.2643, 0.5062], ["H", "4a", 0.0215, -0.0061, 0.4796], ["As", "4a", 0.0172, 0.6239, 0.6766], ["O", "4a", 0.0082, 0.1078, 0.4271], ["O", "4a", 0.0108, 0.948, 0.9425], ["O", "4a", 0.0915, 0.7929, 0.5622], ["O", "4a", 0.2309, 0.1519, 0.7324], ["O", "4a", 0.2433, 0.6035, 0.791]], "relaxed_in": "r²SCAN", "before_relaxation": {"source": "a measured one from the Crystallography Open Database", "space_group": "P2_12_12_1", "cell": {"a": 5.934, "b": 7.509, "c": 9.044}, "sites": [["Ca", "4a", 0.0229, 0.1312, 0.1719], ["Zn", "4a", 0.2432, 0.2641, 0.5064], ["H", "4a", 0.013, 0.014, 0.473], ["As", "4a", 0.0167, 0.6228, 0.677], ["O", "4a", 0.0087, 0.1085, 0.4269], ["O", "4a", 0.01, 0.9475, 0.9413], ["O", "4a", 0.0882, 0.7914, 0.5633], ["O", "4a", 0.2309, 0.15, 0.7322], ["O", "4a", 0.2415, 0.603, 0.7903]]}}, "notes_on_the_results": {"notes": ["DFT reaches this structure both by itself and after a learned potential has taken the relaxation's first steps. No distortion of lower symmetry was looked for, except any that an order of spins or orbitals brings, so the crystal may be unstable against one.", "Through its 8 O, Ca shares edges with 2 Ca, 4 Zn and 2 As, and corners with 2 Ca and 3 As. Through its 6 O, Zn shares edges with 4 Ca and 2 Zn, and corners with 4 As. Through its 4 O, As shares edges with 2 Ca, and corners with 3 Ca and 4 Zn.", "The formation energy is relative to fcc Ca, hcp Zn, H₂ molecules, black As (not its usual form) and O₂ molecules.", "The relaxed crystal is itself among the listed phases, one from the Materials Project, and the Materials Project or the COD lists a sample in its space group.", "No moments survive from a start with parallel spins.", "The band gap is direct, at Γ."]}, "run_times": {"relaxation_and_ground_state": ["The learned potential PET-MAD, first guess at the structure, which DFT may not use (36 atoms): 18 s on 4 vCPUs (AMD EPYC).", "r²SCAN single point, 2 runs (36 atoms, 24 k-points, spin-polarised): 50 to 55 s each on 4 vCPUs (AMD EPYC).", "r²SCAN single point (36 atoms, 96 k-points): 32 s on 16 vCPUs (AMD EPYC).", "r²SCAN relaxation, 2 runs (36 atoms, 6 steps): 19 s (24 k-points) and 19 s (16 k-points) on 16 vCPUs (AMD EPYC).", "r²SCAN single point with band energies (36 atoms, 24 k-points, bands at 57 k-points): 39 s on 16 vCPUs (AMD EPYC).", "r²SCAN single point with band energies (36 atoms, 24 k-points, bands at 4 k-points): 29 s on 4 vCPUs (AMD EPYC).", "Together these used 39 vCPU-minutes."]}}